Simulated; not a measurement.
{"formula": "InAl3N4", "space_group": "Cm", "property": "relaxed structure and formation energy", "method": {"name": "r²SCAN", "program": "dft", "known_error": "On compounds other than oxides and halides in our tests, it missed measured formation enthalpies by 0.06 eV per atom and volumes by 1.6% on average. Its competing phases and elements may have used one too. Put on one zero, their energies agreed within 0.13 meV per atom in nine of ten, but about one magnetic run in fifty ended in another state."}, "notes": ["A learned potential took the relaxation's first steps, and DFT finished it. No distortion of lower symmetry was looked for, except any that an order of spins or orbitals brings, so the crystal may be unstable against one.", "The hull is built from a list of measured and predicted phases of these elements, in the same method. Most of those were relaxed by a learned potential and then loosely by DFT, which in a few left the potential's cell as it was.", "A label such as Al1 counts that element's sites, in the structure's order.", "The formation energy is relative to tetragonal In, fcc Al and N₂ molecules.", "Our list of phases has no other structure of this formula, so none was compared.", "The gap in r²SCAN is typically 20 to 30% too narrow, by our tests."], "values": {"formation_energy_eV_per_atom": -1.163, "energy_above_hull_meV_per_atom": 85, "cohesive_energy_eV_per_atom": 5.2, "band_gap_eV": 2.75, "gap_is_direct": true, "least_direct_gap_eV": 2.75, "density_g_per_cm3": 4.5, "volume_Å3_per_atom": 11.62, "magnetic_order": "none", "dimensions_of_bonding": 3, "is_polar": true, "nearest_neighbours_Å": {"Al–N": 1.85, "In–N": 2.08}, "neighbours": {"In": "4 N (2 at 2.08, 1 at 2.11 and 1 at 2.12 Å) [InN₄ tetrahedron, angles 101 to 113°]", "Al1, Al2 and Al3": "4 N at 1.85 to 1.98 Å [AlN₄ tetrahedron, angles 99 to 115°]", "N1 and N4": "3 Al at 1.90 to 1.92 Å and 1 In at 2.11 to 2.12 Å", "N2": "2 Al at 1.85 and 1.87 Å (118° apart) and 2 In at 2.08 Å", "N3": "4 Al (2 at 1.96, 1 at 1.97 and 1 at 1.98 Å)"}, "shortest_distances_of_other_pairs_Å": {"Al–Al": 3.14, "In–Al": 3.17, "In–In": 3.2}, "lowest_mixture_of_other_formulas": [{"formula": "AlN", "space_group": "P6_3mc", "share_of_atoms": 0.75, "formation_energy_eV_per_atom": -1.631, "structure_is_from": "the Materials Project"}, {"formula": "InN", "space_group": "P6_3mc", "share_of_atoms": 0.25, "formation_energy_eV_per_atom": -0.1, "structure_is_from": "the Materials Project"}], "energy_above_that_mixture_meV_per_atom": 85}, "structure": {"cell": {"a": 11.774, "b": 3.202, "c": 5.575, "beta": 117.84}, "sites": [["In", "2a", 0, 0, 0], ["Al", "2a", 0.2443, 0, 0.5813], ["Al", "2a", 0.4968, 0, 0.5036], ["Al", "2a", 0.7546, 0, 0.0932], ["N", "2a", 0.2037, 0, 0.2049], ["N", "2a", 0.4232, 0, 0.734], ["N", "2a", 0.6861, 0, 0.6944], ["N", "2a", 0.9375, 0, 0.2983]], "relaxed_in": "r²SCAN", "before_relaxation": {"source": "an ordered model of a disordered alloy, made by putting other elements into a structure from the Materials Project or the Crystallography Open Database and relaxing it with the learned potential PET-OMat", "space_group": "Cm", "cell": {"a": 11.861, "b": 3.227, "c": 5.619, "beta": 117.87}, "sites": [["In", "2a", 0, 0, 0], ["Al", "2a", 0.2444, 0, 0.5814], ["Al", "2a", 0.4972, 0, 0.5037], ["Al", "2a", 0.7551, 0, 0.0935], ["N", "2a", 0.2042, 0, 0.2051], ["N", "2a", 0.4234, 0, 0.7336], ["N", "2a", 0.6862, 0, 0.6944], ["N", "2a", 0.938, 0, 0.2991]]}}, "notes_on_the_results": {"notes": ["Through its 4 N, In shares corners with 2 In (In–N–In 101°) and 10 Al. Through their 4 N, Al1 and Al3 each share corners with 3 In and 9 Al (Al–N–Al 108 to 118°). Through its 4 N, Al2 shares corners with 4 In and 8 Al (Al–N–Al 108 to 118°).", "No moments survive from a start with parallel spins.", "The band gap is direct, at Γ."]}, "run_times": {"relaxation_and_ground_state": ["The learned potential PET-MAD, first guess at the structure, which DFT may not use (8 atoms): 10 s on 4 vCPUs (Intel Xeon).", "r²SCAN single point, 2 runs (8 atoms): 8 s (96 k-points, spin-polarised) and 12 s (432 k-points) on 4 vCPUs (AMD EPYC).", "r²SCAN relaxation (8 atoms, 96 k-points, 5 steps): 7 s on 4 vCPUs (AMD EPYC).", "r²SCAN single point with band energies, 2 runs (8 atoms, 96 k-points): 5 s (bands at 10 k-points) and 14 s (bands at 180 k-points) on 4 vCPUs (AMD EPYC).", "Together these used 3.7 vCPU-minutes."]}}